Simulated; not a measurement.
{"formula": "AgVO3", "space_group": "P2_1/m", "property": "phonon spectrum", "method": {"name": "harmonic phonons by finite displacements in r²SCAN", "program": "The DFT code for the forces and phonopy 4.13 for the interpolation, with our own scripts for the force constants and sums", "known_error": "In our tests of r²SCAN on insulators without moments, the highest optical frequency at Γ, without any longitudinal shift, was typically 1.3% from the measured one (91 crystals) and the entropy at 298 K 1.2% (62), with nine in ten within about 6 and 4%, but one soft polar mode was 30% too low."}, "notes": ["The force constants are from frozen waves at 8 distinct wavevectors, on a superlattice that is at least 7 Å across.", "The LO–TO splitting is from Born charges and ε∞ found by perturbation theory with r²SCAN.", "The optical frequencies at Γ are without the shift of the longitudinal modes.", "The sums over the modes are given whether or not the crystal survives to each temperature, and leave out anharmonicity and thermal expansion.", "An instability between the calculated wavevectors could be missed, as could a weak one to a uniform strain.", "The Debye temperature is that of a Debye spectrum with the same mean frequency, and can lie far from the usual one, which rests on the sound waves.", "The dispersion's lines are in the reciprocal axes of the conventional cell, and run from Γ up to the wave that doubles the primitive cell. A point with * is interpolated, which is least sure for the lowest branches, and can make a real mode imaginary. At ζ = 0 the longitudinal modes have their shift for that direction. On a superlattice under 10 Å across, a low mode with * can be off by half or more, as one was in our test of HfVGe. Here the interpolation may well make the lowest modes too soft.", "Wavevectors q are in the reciprocal axes of the conventional cell.", "The remaining notes are on the crystal's structure and ground state.", "r²SCAN puts Cu's and Ag's filled d levels too high, so such a compound's gap is typically 0.8 to 1.5 eV too narrow, and can close."], "caution": "Some of these results are doubtful; see the notes after them.", "structure": {"cell": {"a": 5.648, "b": 3.612, "c": 7.625, "beta": 107.59}, "sites": [["Ag", "2e", 0.1247, 0.25, 0.3479], ["V", "2e", 0.4479, 0.25, 0.8265], ["O", "2e", 0.1611, 0.25, 0.6776], ["O", "2e", 0.5315, 0.25, 0.0999], ["O", "2e", 0.6558, 0.25, 0.7124]], "relaxed_in": "r²SCAN", "starting_structure": "a calculated one from the Open Quantum Materials Database"}, "values": {"has_imaginary_modes": null, "highest_frequency_cm-1": 915, "optical_frequencies_at_gamma_cm-1": [28, 67, 73, 74, 101, 106, 120, 131, 150, 201, 235, 237, 238, 293, 302, 311, 349, 379, 419, 528, 540, 582, 762, 814, 836, 862, 897], "highest_longitudinal_frequency_at_gamma_cm-1": 911, "frequencies_at_zone_boundary_cm-1": {"q = (1/2, 0, 1/2)": [16, 42, 59, 60, 78, 79, 100, 105, 106, 111, 154, 180, 183, 223, 242, 246, 298, 309, 314, 324, 382, 406, 527, 539, 575, 761, 825, 889, 889, 905], "q = (0, 0, 1/2)": [18, 19, 25, 54, 68, 72, 73, 93, 124, 125, 138, 144, 199, 235, 238, 245, 291, 304, 309, 344, 378, 422, 528, 540, 627, 762, 828, 843, 893, 893], "q = (1/2, 0, 0)": [26, 45, 54, 64, 77, 79, 95, 101, 105, 123, 164, 168, 183, 232, 243, 245, 292, 309, 315, 317, 386, 411, 527, 539, 570, 761, 845, 847, 900, 915], "q = (0, 1/2, 1/2)": [55, 55, 76, 76, 97, 97, 124, 124, 140, 140, 186, 186, 243, 243, 265, 265, 353, 353, 379, 379, 411, 411, 489, 489, 757, 757, 814, 814, 885, 885], "q = (1/2, 1/2, 0)": [56, 56, 82, 82, 100, 100, 136, 136, 160, 160, 204, 204, 250, 250, 263, 263, 355, 355, 368, 368, 410, 410, 482, 482, 736, 736, 851, 851, 878, 878], "q = (0, 1/2, 0)": [56, 56, 72, 72, 95, 95, 125, 125, 150, 150, 195, 195, 236, 236, 252, 252, 354, 354, 384, 384, 412, 412, 490, 490, 757, 757, 813, 813, 884, 884], "q = (1/2, 1/2, 1/2)": [57, 57, 80, 80, 98, 98, 146, 146, 163, 163, 209, 209, 238, 238, 259, 259, 362, 362, 365, 365, 410, 410, 483, 483, 736, 736, 851, 851, 878, 878]}, "dispersion_cm-1": {"(ζ, 0, 0)": {"ζ = 0": [0, 0, 0, 28, 67, 74, 74, 101, 113, 120, 131, 158, 201, 235, 237, 237, 293, 302, 311, 350, 380, 419, 528, 540, 585, 762, 836, 845, 897, 908], "ζ = 1/4*": [20, 25, 56, 58, 69, 76, 91, 102, 103, 115, 144, 164, 191, 234, 240, 242, 292, 306, 313, 336, 383, 415, 528, 538, 578, 761, 840, 846, 898, 912], "ζ = 1/2": [26, 45, 54, 64, 77, 79, 95, 101, 105, 123, 164, 168, 183, 232, 243, 245, 292, 309, 315, 317, 386, 411, 527, 539, 570, 761, 845, 847, 900, 915]}, "(0, ζ, 0)": {"ζ = 0": [0, 0, 0, 28, 67, 73, 74, 101, 106, 121, 131, 150, 201, 237, 237, 238, 293, 311, 349, 349, 379, 419, 540, 582, 727, 762, 814, 836, 862, 897], "ζ = 1/4*": [43, 48, 52, 76, 79, 98, 99, 104, 122, 129, 162, 182, 241, 247, 261, 268, 311, 348, 358, 360, 371, 415, 506, 519, 742, 773, 817, 825, 868, 897], "ζ = 1/2": [56, 56, 72, 72, 95, 95, 125, 125, 150, 150, 195, 195, 236, 236, 252, 252, 354, 354, 384, 384, 412, 412, 490, 490, 757, 757, 813, 813, 884, 884]}, "(0, 0, ζ)": {"ζ = 0": [0, 0, 0, 28, 67, 74, 77, 101, 120, 121, 131, 157, 201, 235, 237, 237, 293, 302, 311, 349, 380, 419, 528, 540, 626, 762, 835, 836, 889, 897], "ζ = 1/4*": [11, 12, 25, 44, 61, 73, 77, 98, 121, 123, 136, 150, 200, 235, 237, 241, 292, 303, 310, 347, 378, 421, 528, 540, 626, 762, 830, 841, 890, 896], "ζ = 1/2": [18, 19, 25, 54, 68, 72, 73, 93, 124, 125, 138, 144, 199, 235, 238, 245, 291, 304, 309, 344, 378, 422, 528, 540, 627, 762, 828, 843, 893, 893]}}, "density_of_states": {"bin_width_cm-1": 50, "percent_of_modes": [4, 17, 11, 8, 7, 7, 7, 8, 4, 4, 2, 1, 1, 1, 2, 3, 5, 8, 1]}, "mean_frequency_cm-1": 343, "mean_frequency_by_element_cm-1": {"Ag": 87, "V": 382, "O": 416}, "debye_temperature_of_the_mean_frequency_K": 659, "widest_gap_cm-1": 52, "branch_groups": [{"branches": 22, "range_cm-1": [0, 422], "kinetic_energy_percent": {"O": 53, "Ag": 27, "V": 20}}, {"branches": 4, "range_cm-1": [474, 789], "kinetic_energy_percent": {"O": 83, "V": 17}}, {"branches": 4, "range_cm-1": [813, 915], "kinetic_energy_percent": {"O": 76, "V": 24}}], "zero_point_energy_meV_per_atom": 63.8, "vibrational_free_energy_meV_per_atom": {"50 K": 63, "100 K": 60, "200 K": 46, "298 K": 24, "600 K": -80, "1000 K": -272}, "vibrational_entropy_J_per_K_mol_atoms": {"50 K": 3.4, "100 K": 8.8, "200 K": 17.9, "298 K": 25.0, "600 K": 39.9, "1000 K": 52.0}, "isochoric_heat_capacity_J_per_K_mol_atoms": {"50 K": 5.4, "100 K": 10.3, "200 K": 16.1, "298 K": 19.2, "600 K": 23.0, "1000 K": 24.2}, "isochoric_specific_heat_at_298_K_J_per_g_K": 0.465, "mean_on_site_force_constant_N_per_m": {"Ag": 62, "V": 639, "O": 230}, "rms_displacement_along_one_axis_at_298_K_Å": null, "rms_displacement_along_one_axis_at_0_K_Å": null, "rms_displacement_by_axis_at_298_K_Å": null}, "measured": ["Measured on AgVO3 (C2/c): highest zone-centre phonon 930 cm⁻¹ (powder, ATR-FTIR)."], "ground_state": {"method": "r²SCAN", "program": "dft", "energy_above_hull_meV_per_atom": 7, "magnetic_order": "none"}, "notes_on_the_results": {"notes": ["No mode is imaginary at the wavevectors that were calculated. Between them the interpolation dips to 7i cm⁻¹ in a few modes, which is probably its own error. Calculated directly at q = (1/8, 0, −1/8), where it gave 5i, the lowest mode is 12 cm⁻¹.", "The zone's boundary is listed only where a wave doubles the cell. The softest mode there has 62% of its kinetic energy on Ag, 24% on O and 14% on V.", "The displacements are unsettled and may be far off, and the sums at 50 to 200 K are less sure than the rest, since they rest on the longest waves, which the interpolation makes too soft.", "A mode at Γ or on the zone's boundary is too soft, beside the calculation's noise, to be sure of its frequency or that it's real.", "The remaining notes are on the crystal's structure and ground state.", "The crystal lies 7 meV per atom above another structure of this formula, one from the Materials Project in space group Cm."]}, "run_times": {"this_property": ["r²SCAN single point, 22 runs (10 atoms): from 17 s (240 k-points) to 46 s (192 k-points) on 4 vCPUs, summing to 15 min.", "r²SCAN single point, 72 runs: from 13 s (20 atoms, 96 k-points) to 2.3 min (80 atoms, 30 k-points) on 16 vCPUs, summing to 36 min.", "r²SCAN DFPT permittivity and Born charges with their ground state (10 atoms, 96 k-points, further k-points of its own for the field's response): 12 s on 16 vCPUs (AMD EPYC).", "phonopy, phonon spectrum and thermal properties from given force constants (10 atoms): 4 s on 4 vCPUs (Intel Xeon).", "phonopy, phonon density of states from given force constants (10 atoms): 2 s on 4 vCPUs (Intel Xeon).", "phonopy, phonon dispersion from given force constants (10 atoms): 2 s on 4 vCPUs (Intel Xeon).", "Together these used 11 vCPU-hours."]}}